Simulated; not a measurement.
{"formula": "ZrFe2Pd8", "space_group": "C2/m", "property": "magnetocrystalline anisotropy and orbital moments", "method": {"name": "r²SCAN with spin–orbit coupling, in the projected form, by second variation, summed by tetrahedra", "program": "dft", "known_error": "On 20 ferromagnetic metals in our tests, given their measured structures and orders, it had the measured easy direction for 16 and the anisotropy constant within a factor of two for 10, but another order can reverse its sign. r²SCAN has no unique form for spins that can tilt. On 60 random magnets with small cells, in the DFT code but with smearing, older PAW data and coarser k-meshes, the spin–orbit part in its multicollinear form, which we trust less, differed from the projected form's by a median of 21%, and had the other sign for 6. In the projected form, second variation came within 10% of self-consistent runs for 56 of the 58 of those that had both."}, "notes": ["The anisotropy field is 2K/M, the magnetic hardness is √(K/μ₀M²), and the bound on the energy product is for a coercivity as large as that field.", "The anisotropy is for 0 K, and includes the dipolar energy. We haven't tested the orbital moments against measurements.", "An element's sites are numbered as they come in the structure.", "The remaining notes are on the crystal's structure and ground state.", "r²SCAN puts the magnetic metals Cr, Fe and Co too low in energy beside many of their compounds, so one that has been made can seem unstable, most of all where that element is among its competing phases.", "r²SCAN can give a metal moments that are too large, or that the real one lacks, and can choose the wrong order."], "structure": {"cell": {"a": 13.881, "b": 3.988, "c": 6.28, "beta": 108.01}, "sites": [["Zr", "2a", 0, 0, 0], ["Fe", "4i", 0.2778, 0, 0.349], ["Pd", "4i", 0.1044, 0, 0.463], ["Pd", "4i", 0.1822, 0, 0.9211], ["Pd", "4i", 0.3544, 0, 0.7976], ["Pd", "4i", 0.456, 0, 0.2734]], "relaxed_in": "r²SCAN", "starting_structure": "a calculated one from the Alexandria database"}, "values": {"anisotropy_constant_MJ_per_m3": 0.23, "anisotropy_energy_meV_per_magnetic_atom": 0.12, "easy_axis": "b", "hard_axis": "[2 0 −3]", "direction_is_clear_of_the_k_point_error": true, "anisotropy_field_T": 1.1, "magnetic_hardness_parameter": 1.01, "bound_on_the_energy_product_kJ_per_m3": 57, "spin_magnetisation_T": 0.53, "orbital_moments_μB": {"spins along b": {"Zr": -0.004, "Fe": 0.058, "Pd1": 0.022, "Pd2": 0.015, "Pd3": 0.014, "Pd4": 0.01}, "spins along [0.36 0 1]": {"Zr": -0.004, "Fe": 0.064, "Pd1": 0.027, "Pd2": 0.015, "Pd3": 0.013, "Pd4": 0.008}}}, "ground_state": {"method": "r²SCAN", "program": "dft", "energy_above_hull_meV_per_atom": 44, "magnetic_order": "ferromagnetic"}, "notes_on_the_results": {"notes": ["Spin–orbit coupling is added to the collinear state by second variation. In r²SCAN the spin moments within atomic spheres are Zr −0.12, Fe 3.46, Pd1 0.21, Pd2 0.16, Pd3 0.14, Pd4 0.09 μB.", "The easiest direction is b. Spins along [0.36 0 1] cost 0.120 meV per magnetic atom more, and along [2 0 −3], the hardest, 0.244. The barrier between the first two is K = 0.233 MJ/m³, to within about 0.024 from the k-points and how they are summed.", "In meV per magnetic atom, the energy along [0.36 0 1] less that along b is made of +0.079 from spin–orbit coupling in second variation with smearing, +0.000 from removing the smearing and +0.042 from the dipolar fields between the atoms (without a sample's shape). Half the change in each element's spin–orbit energy is Zr +0.007, Fe −0.002, Pd +0.070. That splits what two elements cause together equally between them, and would add up to the first part if second order were exact.", "Orbital moments are means over a site's atoms, projected on orthogonalised (Löwdin) atomic orbitals, in second variation, and positive where parallel to the atom's spin.", "The dipolar part is summed over the spin density of the run without spin–orbit coupling. It leaves out each atom's field on itself, taking an atom to be all the points that lie nearest to it. With touching spheres as the atoms, it would be +0.041 meV per magnetic atom, in place of +0.042.", "In its projected form, r²SCAN sees the spin density only along the direction that is being tested, so a tilt of the spins away from that direction has no exchange field.", "The finest k-mesh has 2,160 points. The directions' energies are summed on it by tetrahedra, which have no smearing but converge more slowly with the k-mesh. The density, the spin and orbital moments and the elements' shares have a Gaussian smearing of 0.1 eV. The PAW data and the cutoff, of 561 eV, are the defaults of the DFT code."]}, "run_times": {"this_property": ["r²SCAN single point (11 atoms, 270 k-points, spin-polarised): 40 s on 8 vCPUs (Intel Xeon).", "NumPy and SciPy, dipolar sum over the spin density: 7 s on 8 vCPUs (Intel Xeon).", "r²SCAN single point with force-theorem magnetic anisotropy, continued from the converged state (11 atoms, 270 k-points, 2,160-point k-mesh for the non-self-consistent bands, spin-polarised): 7.7 min on 8 vCPUs (Intel Xeon).", "Together these used 68 vCPU-minutes."]}}